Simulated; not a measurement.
{"formula": "Ca2MnPuO6", "space_group": "R-3", "property": "refractive index and optical absorption", "method": {"name": "r²SCAN+U by independent particles, moved to HSE06's gap, without excitons, local fields, phonons or spin–orbit coupling", "program": "dft", "known_error": "We have no test on magnets, and in our tests on 54 other crystals with direct gaps over 1.2 eV, it missed the refractive index measured below the gap by 3% on average."}, "notes": ["Spin–orbit coupling, which is left out, splits a partly filled f shell, and may change the gap and this spectrum markedly.", "The onsets share the error of HSE06's gap. We have no test on such magnets, and in our tests on four magnetic dioxides of actinides HSE06 missed the measured gap by 0.3 eV on average.", "Coordinates of k are in the reciprocal axes of the conventional cell.", "The remaining notes are on the crystal's structure and ground state.", "A partly filled 5f shell has several states in r²SCAN, and a calculation can end in one that is up to 0.1 eV per atom above the lowest, with another gap and another ranking of the magnetic orders.", "r²SCAN puts the filled 5f levels of plutonium too high and the empty ones too low, so the real gap may be much wider than r²SCAN's, as it was by 1.5 to 2 eV in our tests of three dioxides.", "With spin–orbit coupling a gap in r²SCAN+U is usually too narrow, so it needn't be nearer the real one than the gap without.", "r²SCAN+U can choose the wrong magnetic order, or give one to a crystal that really has none."], "caution": "Some of these results are doubtful; see the notes after them.", "values": {"refractive_index_at_long_wavelengths": 2.55, "electronic_permittivity": 6.51, "refractive_index_at_589_nm": 3.19, "refractive_index_at_589_nm_by_polarisation": {"across c": 3.25, "along c": 3.07}, "birefringence_at_long_wavelengths": 0.069, "birefringence_at_589_nm": 0.178, "abbe_number": null, "onset_of_direct_absorption_at_1_per_μm_eV": 2.37, "onset_above_band_gap_eV": 0.0, "onset_of_direct_absorption_at_10_per_μm_eV": 2.4, "direct_absorption_at_589_nm_per_μm": 0, "efficiency_of_an_ideal_solar_cell_0.5_μm_thick_by_direct_absorption_percent": 15.0}, "structure": {"cell": {"a": 5.686, "c": 13.505}, "sites": [["Ca", "6c", 0, 0, 0.2332], ["Mn", "3a", 0, 0, 0], ["Pu", "3b", 0, 0, 0.5], ["O", "18f", 0.0309, 0.4233, 0.7495]], "relaxed_in": "r²SCAN+U (U = 1.7 eV on Mn)", "starting_structure": "a calculated one from the Alexandria database"}, "ground_state": {"method": "r²SCAN+U", "program": "dft", "energy_above_hull_meV_per_atom": 91, "magnetic_order": "ferromagnetic"}, "notes_on_the_results": {"notes": ["Every transition is moved up by 1.59 eV, which makes the least direct gap 2.37 eV, as in HSE06. That is also its band gap.", "The transition across r²SCAN+U's least direct gap, at the zone-boundary point k = (0, 0.5, 1), is weak: its Kane energy 2|p|²/m is 0.67 eV, as a mean over polarisations (0.96 across c and 0.09 along c). The first transition at that point whose mean Kane energy is 1 eV or more lies 2.84 eV higher. But absorption is strong just above that gap, so the transition across the least direct gap doesn't describe the edge.", "Up to 9 eV, the mean ε₂, smoothed by 0.1 eV, has peaks of 19 at 2.7 eV, 3.3 at 3.4 eV, 1.9 at 4.7 eV and 6.8 at 6.8 eV.", "The mean index rises by 1.2812 from 656 to 486 nm, for an Abbe number of 1.7, which doesn't count, since the crystal absorbs at or near those wavelengths.", "Sunlight (AM1.5G) offers 7.9 mA/cm² above the band gap of 2.37 eV, of which a film 500 nm thick on a mirror, with no reflection at its front, absorbs 7.8. With only the radiative loss of a perfect absorber with that gap, a film's efficiency would be 15.0%. That is as uncertain as the absorption near the edge.", "The shift exceeds the gap that it corrects, so the strength of the absorption near the edge is uncertain. Where that absorption is strong, the index is uncertain too, even at long wavelengths. In a magnet one shift for all transitions is crude, and those within an ion's own shell, which colour many such crystals, are missing. With Pu, spin–orbit coupling could lower the edge by anything from almost nothing to about 1.2 eV, and no value from this spectrum is corrected for that. If p, d or f levels of Pu form a band edge, spin–orbit coupling mixes them, which can brighten a weak or forbidden transition, though not one that parity forbids. r²SCAN+U misplaces the f levels of Pu, so the transitions from or to them are unreliable.", "The remaining notes are on the crystal's structure and ground state.", "The ground state's moments on plutonium are the spins alone, without the orbital moments that spin–orbit coupling brings. The real moments on plutonium, and their order, may be quite different, or they may vanish."]}, "run_times": {"this_property": ["HSE06 single point, 2 runs (10 atoms, 4×4×4 k-mesh, spin-polarised): 51 s to 1.7 min each on 16 vCPUs.", "PBEsol+U single point, 2 runs (10 atoms, 3×3×3 k-mesh, spin-polarised): 8 to 10 s each on 4 vCPUs (Intel Xeon).", "PBEsol+U search for the lowest filling of the orbitals (10 atoms, 3×3×3 k-mesh, spin-polarised, light settings): 93 s on 4 vCPUs (Intel Xeon).", "r²SCAN+U single point with independent-particle optics, 2 runs (10 atoms, 8×8×8 k-mesh, spin-polarised): 39 s (1 k-point for the optics, 41 empty bands) and 3.5 min (56 empty bands, k·p interpolation between the k-points) on 16 vCPUs.", "Together these used 1.9 vCPU-hours."]}}